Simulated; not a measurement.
{"formula": "SbI3", "space_group": "R-3", "property": "relaxed structure and ground state", "method": {"name": "r²SCAN+D4", "program": "dft", "in_general": "The crystal is relaxed with density functional theory in a plane-wave PAW code, using r²SCAN+D4, with spin. That is r²SCAN, a meta-GGA functional, with the D4 correction for dispersion forces. DFT starts from a learned potential's guess (PET-MAD or PET-OMat) where that lies near the starting structure, and from the starting structure too where the guess goes far. A few collinear magnetic orders are tried wherever a moment survives, and the relaxation keeps the starting symmetry unless such an order lowers it. All this is at 0 K, for perfectly ordered crystals, without zero-point energy, spin–orbit coupling or a Hubbard U. D4 adds an attraction between pairs of atoms, whose strength goes by their elements, their numbers of neighbours and their estimated charges, and a term for triples. For many elements the pairs' strength can change abruptly with the number of neighbours, which put steps of up to 40 meV per atom in the energies of their measured crystals as we scaled the cells. Such steps turned up with Be, Na, Mg, K, Ca, Cr, Mn, Fe, Co, Ni, Rb, Sr, Tc, Ru, Pd, In, Sn, Cs, Ba, Eu, Re, Os, Tl and Pb, though seldom with some of them. Smaller ones, of up to about 7 meV per atom, also turned up with some of the other elements, most often Mo and W.", "caveats": ["Spin–orbit coupling, which is left out, may narrow this gap. In our tests on 207 iodides, pooled over methods from PBE and r²SCAN to hybrids and G₀W₀, it took 0.2 eV off the gap in the median, and up to 0.5."]}, "structure": {"cell": {"a": 7.476, "c": 20.947}, "sites": [["Sb", "6c", 0, 0, 0.169], ["I", "18f", 0.0092, 0.3373, 0.9181]], "relaxed_in": "r²SCAN+D4", "starting_structure": "a measured one from the Crystallography Open Database", "before_relaxation": {"space_group": "R-3", "cell": {"a": 7.48, "c": 20.9}, "sites": [["Sb", "6c", 0, 0, 0.182], ["I", "18f", 0.002, 0.3415, 0.9195]]}}, "values": {"volume_Å3_per_atom": 42.25, "density_g_per_cm3": 4.94, "formation_energy_eV_per_atom": -0.372, "band_gap_eV": 2.31, "least_direct_gap_eV": 2.31, "magnetic_order": "none"}, "measured": ["Measured at an unlisted temperature: a = 7.480 Å and c = 20.900 Å (Zeitschrift für Kristallographie 123, 67, 1966; COD 8104286). The relaxed volume is 0.1% larger. In the measured cell, the relaxed fractional coordinates put every atom within 0.28 Å of its measured place."], "notes_on_the_results": {"notes": ["Relaxed SbI₃: space group R-3, 8 atoms in the primitive cell, 42.25 Å³ per atom, 4.94 g/cm³", "Neighbours: Sb has 6 I (3 at 2.99 and 3 at 3.08 Å) [SbI₆ octahedron]. I has 2 Sb at 2.99 and 3.08 Å (91° apart).", "The strongest bonds, judged by their lengths, form layers, and the shortest contact between those is I–I at 4.24 Å.", "DFT ends in this structure both from the starting structure and from a learned potential's guess.", "Formation energy: −0.372 eV per atom, from rhombohedral Sb (space group R-3m) and solid I₂ (space group Cmce).", "Magnetism: no moments survive from a start with parallel spins.", "Band gap (r²SCAN+D4): 2.31 eV, direct, at a point near k = (0, 0, 1.2). The conduction bands are as low at a point near k = (0.14, 0.14, 0.25), to within 0.01 eV. Spin–orbit coupling, which is left out, may narrow this gap. In our tests on 207 iodides, pooled over methods from PBE and r²SCAN to hybrids and G₀W₀, it took 0.2 eV off the gap in the median, and up to 0.5. Here k is in the reciprocal axes of the conventional cell."]}, "run_times": {"this_calculation": ["r²SCAN+D4 single point, 2 runs (8 atoms, 3×3×3 k-mesh, spin-polarised): 20 to 22 s each on 4 vCPUs (AMD EPYC).", "r²SCAN+D4 relaxation, 3 runs (8 atoms): from 21 s (25 k-points, 4 steps) to 46 s (3×3×3 k-mesh, 8 steps) on 4 vCPUs (AMD EPYC), summing to 1.7 min.", "r²SCAN+D4 relaxation (8 atoms, 5×5×5 k-mesh, 3 steps): 12 s on 16 vCPUs (AMD EPYC).", "r²SCAN+D4 single point with band energies, 3 runs (8 atoms, 3×3×3 k-mesh): from 21 s (bands at 22 k-points) to 29 s (bands at 51 k-points) on 4 vCPUs (Intel Xeon), summing to 72 s.", "Together these used 18 vCPU-minutes."]}}